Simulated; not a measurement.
{"formula": "La8YMg2", "space_group": "C2/m", "property": "Bader charges", "method": {"name": "r²SCAN, with Bader's analysis of the density", "program": "our DFT code", "known_error": "In our tests on over 100 crystals, our DFT code's and VASP's mean charges of an element differed by 0.01 e in the median, and by about 0.3 e at most, in perchlorates, where our DFT code's match a calculation with all the electrons."}, "notes": ["Sites are numbered by element in the order of the structure's list, and are given only where an element's atoms differ by 0.05 e or more.", "A Bader charge is not an oxidation state: in a salt it's usually smaller, and in an alloy it also counts how the atoms share the space.", "Our own script averages the atoms' charges, and gives any maximum of the density on a bond between two like atoms of a non-metal or metalloid to those atoms.", "The remaining notes are on the crystal's structure and ground state.", "r²SCAN can give a metal moments that are too large, or that the real one lacks, and can choose the wrong order."], "caution": "Some of these results are doubtful; see the notes after them.", "values": {"mean_charges_e": null}, "structure": {"cell": {"a": 17.481, "b": 5.628, "c": 8.864, "beta": 115.52}, "sites": [["La", "4i", 0.1023, 0, 0.4678], ["La", "4i", 0.1904, 0, 0.9596], ["La", "4i", 0.3534, 0, 0.8], ["La", "4i", 0.445, 0, 0.2602], ["Y", "2a", 0, 0, 0], ["Mg", "4i", 0.2745, 0, 0.3746]], "relaxed_in": "r²SCAN", "starting_structure": "a calculated one from the Alexandria database"}, "ground_state": {"method": "r²SCAN", "program": "our DFT code", "energy_above_hull_meV_per_atom": 51, "magnetic_order": "antiferromagnetic"}, "notes_on_the_results": {"notes": ["A run for this analysis departs from the ground state's: a moment differs by 0.23 μB. So one of the two isn't converged, or they are in different states. For that reason its figures, which follow, don't count as the crystal's values.", "Bader charges, in e, as each element's mean: La +0.18, Y −0.07 and Mg −0.70.", "Where an element's atoms differ, their charges by site are: La1 +0.38, La2 −0.17, La3 +0.36 and La4 +0.17.", "The atoms' regions have mean volumes, in Å³, of: La 36.8, Y 36.0 and Mg 31.5."]}, "run_times": {"this_property": ["Our DFT code, r²SCAN single point with Bader charges, 2 runs (22 atoms, 120 k-points, spin-polarised): 7.6 to 13 min each on 16 vCPUs (AMD EPYC)."]}}